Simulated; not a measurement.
{"formula": "CsNaSnF6", "space_group": "P312", "property": "effective masses", "method": {"name": "r²SCAN without spin–orbit coupling or phonons, as the bare bands' conductivity masses, averaged over each edge's carriers at 300 K", "program": "The DFT code and BoltzTraP2 26.3.1", "known_error": "We have no test on bands as narrow as its holes', whose masses depend strongly on the functional, and whose real carriers often hop as small polarons, while in our tests the electrons' masses of 12 semiconductors were 8% off HSE06's."}, "notes": ["A carrier's mass is the harmonic mean over directions.", "The distance to the next band is the least at one k-point, among the states within 0.1 eV of the edge.", "Spin–orbit coupling on its heavy atoms can change the masses markedly.", "The remaining notes are on the crystal's structure and ground state.", "The gap of a halide in r²SCAN is typically 25 to 35% too narrow, by our tests."], "values": {"electron_mass_mₑ": 0.73, "electron_masses_by_direction_mₑ": {"in the ab plane": 0.72, "along c": 0.77}, "electron_density_of_states_mass_mₑ": 0.72, "effective_density_of_conduction_states_at_300_K_per_cm3": 1.5e+19, "conduction_bottom_at": "Γ", "distance_to_the_next_conduction_band_eV": 2.98, "hole_mass_mₑ": 12, "hole_masses_by_direction_mₑ": {"in the ab plane": 18, "along c": 7.2}, "hole_density_of_states_mass_mₑ": 20, "effective_density_of_valence_states_at_300_K_per_cm3": 2.2e+21, "valence_top_at": "Γ", "distance_to_the_next_valence_band_eV": 0.0}, "structure": {"cell": {"a": 5.815, "c": 6.305}, "sites": [["Cs", "1a", 0, 0, 0], ["Na", "1d", "1/3", "2/3", 0.5], ["Sn", "1f", "2/3", "1/3", 0.5], ["F", "6l", 0.4007, 0.0415, 0.6784]], "relaxed_in": "r²SCAN", "starting_structure": "a calculated one from the Alexandria database"}, "ground_state": {"method": "r²SCAN", "program": "dft", "energy_above_hull_meV_per_atom": 25, "magnetic_order": "none"}, "notes_on_the_results": {"notes": ["The remaining notes are on the crystal's structure and ground state.", "The crystal lies 25 meV per atom above another structure of this formula, a measured one (COD 1534509) in space group Pbcn."]}, "run_times": {"this_property": ["r²SCAN single point with band energies, 2 runs (9 atoms, 4×4×4 k-mesh): 9 s (bands at 26 k-points) and 15 s (bands at 44 k-points) on 4 vCPUs (Intel Xeon).", "r²SCAN single point with band energies, 3 runs (9 atoms, 4×4×4 k-mesh): from 7 s (bands at 186 k-points) to 18 s (bands at 320 k-points) on 16 vCPUs (Intel Xeon), summing to 41 s.", "BoltzTraP2, band interpolation and Boltzmann transport (9 atoms, 7 bands, 228 irreducible k-points): 6 s on 4 vCPUs (AMD EPYC).", "Together these used 13 vCPU-minutes."]}}